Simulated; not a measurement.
{"formula": "Sc2ZrTiO", "space_group": "P4/mmm", "property": "plasma frequency and Fermi velocity", "method": {"name": "r²SCAN", "program": "The DFT code and BoltzTraP2 26.3.1", "known_error": "In our tests on 28 metals, its plasma frequencies missed the measured ones by 13% in the median and were mostly too high, most of all in the magnets Fe and FeSn, at 1.7 and 2.6 times the measured."}, "notes": ["BoltzTraP2 interpolated the bands from 288 irreducible k-points. The sums over the Fermi surface are at 300 K, without spin–orbit coupling. The plasma frequency is Drude's, unscreened. All electrons are taken to have one mean free path λ, which isn't calculated. Correlations that make electrons heavier are left out.", "These are the figures of the magnetic order that is given, and can change much with that order.", "The remaining notes are on the crystal's structure and ground state.", "r²SCAN can give a metal moments that are too large, or that the real one lacks, and can choose the wrong order."], "values": {"plasma_frequency_eV": 2.08, "rms_fermi_velocity_1e5_m_per_s": 1.9, "resistivity_times_mean_free_path_1e-16_ohm_m2": 25.4, "lowest_plasma_frequency_eV": 1.84, "highest_plasma_frequency_eV": 2.49, "resistivity_times_mean_free_path_along_best_axis_1e-16_ohm_m2": 20.5, "resistivity_times_mean_free_path_along_worst_axis_1e-16_ohm_m2": 28.8}, "structure": {"cell": {"a": 4.366, "c": 4.632}, "sites": [["Sc", "2e", 0, 0.5, 0.5], ["Zr", "1a", 0, 0, 0], ["Ti", "1c", 0.5, 0.5, 0], ["O", "1b", 0, 0, 0.5]], "relaxed_in": "r²SCAN", "starting_structure": "a calculated one from the Alexandria database"}, "ground_state": {"method": "r²SCAN", "program": "dft", "energy_above_hull_meV_per_atom": 73, "magnetic_order": "antiferromagnetic"}, "notes_on_the_results": {"notes": ["The plasma frequency is 1.84 eV in the ab plane and 2.49 along c, with a root mean square of 2.08. On their own k-mesh, these sums have 0.80 states per eV and atom at the Fermi level.", "The resistivity times λ is 28.8 × 10⁻¹⁶ Ω m² in the ab plane and 20.5 along c, with a harmonic mean of 25.4."]}, "run_times": {"this_property": ["r²SCAN single point with band energies, 5 runs (10 atoms, 486 k-points, spin-polarised): from 11 s (bands at 56 k-points) to 42 s (bands at 320 k-points) on 16 vCPUs, summing to 2.5 min.", "BoltzTraP2, band interpolation and Boltzmann transport, 3 runs (10 atoms): from 5 s (16 bands, 56 irreducible k-points) to 6 s (18 bands, 288 irreducible k-points) on 4 vCPUs (AMD EPYC), summing to 16 s.", "Together these used 40 vCPU-minutes."]}}